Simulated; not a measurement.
{"formula": "ZrTe2Br2", "space_group": "C2/m", "property": "one free layer's structure and bands, and the energy to peel it off the crystal", "method": {"name": "r²SCAN+rVV10, with HSE06 for the gap that is marked so", "program": "dft", "known_error": "In our tests its exfoliation energies lay within the wide scatter of measurements for three crystals and 35% under the one measurement for a fourth, the gaps of 11 monolayers were on average a fifth narrower than tunnelling spectra give on a substrate (which itself narrows them), and the ionisation energies of three dichalcogenides were within 0.15 eV of the usual values on a substrate, so that with the narrow gaps their affinities came out 0.4 to 0.6 eV too large, while wide-gap BN's ionisation energy was 1.5 eV too small. Those tests were all without HSE06."}, "notes": ["Here k is in the reciprocal vectors of the layer's cell.", "The layer's other figures leave out spin–orbit coupling.", "The shortest contact between the crystal's layers is Te–Te.", "The layer was relaxed with about 14 Å of vacuum between its images, keeping its symmetry, and wasn't tested for distortions or unstable vibrations. Its cell is converged to about 0.3% by its stress, with any steps made between relaxations in fixed cells.", "The space group and the ground state are the bulk crystal's, as are the sizes of the errors in the later notes, though their warnings about the method hold for the layer too."], "caution": "Some of these results are doubtful; see the notes after them.", "structure": {"free_layer": {"layer_group_in_its_standard_setting": "c2/m11", "cell": {"a": 6.927, "b": 7.393, "gamma": 117.94}, "columns": ["element", "x", "y", "height_Å"], "atoms": [["Zr", 0.1435, 0.287, 0.0], ["Zr", 0.8565, 0.713, 0.0], ["Te", 0.0208, 0.0, -2.358], ["Te", 0.6946, 0.0, -0.898], ["Te", 0.3054, 0.0, 0.898], ["Te", 0.9792, 0.0, 2.358], ["Br", 0.1044, 0.5673, -1.575], ["Br", 0.5372, 0.4328, -1.575], ["Br", 0.4628, 0.5673, 1.575], ["Br", 0.8956, 0.4328, 1.575]], "relaxed_in": "r²SCAN+rVV10"}, "bulk_crystal": {"cell": {"a": 6.956, "b": 13.037, "c": 7.446, "beta": 114.06}, "sites": [["Zr", "4g", 0, 0.1443, 0], ["Te", "4i", 0.1361, 0, 0.3476], ["Te", "4i", 0.3609, 0, 0.1261], ["Br", "8j", 0.2181, 0.2171, 0.767]], "relaxed_in": "r²SCAN+rVV10", "starting_structure": "a calculated one, made by putting other elements into a structure from the Materials Project or the Crystallography Open Database and relaxing it with the learned potential PET-OMat"}}, "values": {"exfoliation_energy_meV_per_Å2": 15.6, "exfoliation_energy_meV_per_atom": 71, "layer_band_gap_eV": 1.36, "layer_gap_is_direct": null, "layer_least_direct_gap_eV": 1.4, "layer_least_direct_gap_at": "a point near k = (0.5, −0.25)", "layer_band_gap_hse06_eV": 1.84, "layer_band_gap_with_spin_orbit_eV": 1.28, "layer_ionisation_energy_eV": 5.63, "layer_electron_affinity_eV": 4.27, "layer_magnetic_order": "none", "layer_thickness_between_outermost_nuclei_Å": 4.72, "layer_strain_when_freed_percent": {"least": -0.4, "greatest": 0.2}, "layer_spacing_in_the_crystal_Å": 6.8, "shortest_contact_between_layers_Å": 3.5}, "ground_state": {"method": "r²SCAN+rVV10", "program": "dft", "energy_above_hull_meV_per_atom": 30, "magnetic_order": "none"}, "notes_on_the_results": {"notes": ["The layer's gap comes out indirect, with its valence top at k = (0.5, 0) and its conduction bottom at a point near k = (0.53, −0.27), but by under 0.1 eV, too little for the method to settle.", "In HSE06, by the DFT code, at the same positions and without spin–orbit coupling, the layer's gap is 1.84 eV, direct or nearly so. The crystal's gap in HSE06 is 0.73 eV.", "In the DFT code's r²SCAN+rVV10, the layer's gap is 1.28 eV with spin–orbit coupling and 1.36 eV without.", "The remaining notes are on the crystal's structure and ground state.", "In r²SCAN+rVV10, a gap as narrow as this crystal's is often half the real one, or less."]}, "run_times": {"this_property": ["r²SCAN+rVV10 single point, 8 runs (10 atoms, 150 k-points): 9 to 14 s each on 16 vCPUs, summing to 92 s.", "r²SCAN+rVV10 single point, 3 runs (10 atoms, cell with vacuum): from 14 s (9 k-points) to 35 s (25 k-points) on 4 vCPUs (Intel Xeon), summing to 74 s.", "r²SCAN+rVV10 relaxation in a fixed cell, 4 runs (10 atoms, 25 k-points, cell with vacuum): from 5 s to 14 s (both of those: 6 steps) on 16 vCPUs, summing to 37 s.", "r²SCAN+rVV10 single point with band energies, 6 runs (10 atoms, cell with vacuum): from 7 s (12 k-points, bands at 34 k-points) to 30 s (16 k-points, bands at 93 k-points) on 16 vCPUs, summing to 1.9 min.", "HSE06 single point with band energies (10 atoms, 12 k-points, bands at 5 k-points, cell with vacuum): 13 s on 32 vCPUs (AMD EPYC).", "HSE06 single point with band energies (10 atoms, 60 k-points, bands at 4 k-points): 15 s on 16 vCPUs (AMD EPYC).", "r²SCAN+rVV10+SOC single point with band energies (10 atoms, 9 k-points, bands at 13 k-points, cell with vacuum): 24 s on 16 vCPUs (Intel Xeon).", "Together these used 88 vCPU-minutes."]}}